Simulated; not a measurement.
{"material": "amorphous SrTiO₃ on GaN", "family": "amorphous insulators on GaN and silicon carbide", "design": {"channel": "GaN", "host": "Ti", "guest": "Sr", "share": 0.5, "nitrogen": 0}, "what": "one periodic stack of amorphous SrTiO₃ and GaN(0001), with two interfaces", "formula": "Ga120Sr22Ti22H18N120O75", "method": "Quenched from the melt with the learned potential PET-MAD, and partly relaxed in r²SCAN with the channel's inner planes held. The barriers use this stack's line-up, HSE06 edges for the channel, and dielectric-dependent PBE0 edges for the vibrating glass. The channel is two mirrored halves, whose backs are capped with hydrogen and face each other across a gap.", "check_against_measurements": {"summary": "Barriers for holes were compared with 18 photoemission values from three groups, mostly of simple oxides on GaN. A change of insulator within one group's values was 0.63 eV off, against 1.03 eV for predicting no change, but among the metal oxides alone it was hardly better than predicting no change. Barriers for electrons failed the same check (1.6 eV off, no better than no change), and oxynitrides, the interface's own dipole and the other properties are unchecked.", "properties": {"barrier for holes": {"bar": "missed, with an error in a change of 0.63 eV, where 0.5 was allowed and predicting no change gives 1.03", "least_change_taken_as_resolved": "0.65 eV"}}, "failed": {"barrier for electrons": "an error in a change of 1.63 eV, against a bar of 0.50 and 1.60 for predicting no change"}}, "known_limit": "Against 12 measured cases on GaN and SiC, ten of this method's conduction edges were within about 0.8 eV, as often high as low. MgO's was about 3 eV too low, and that of an oxide of Al and Ti 1.5 eV too high. So a change in the barrier for electrons between insulators was no better than predicting none.", "caveats": ["By our own rule, a cell is partly crystallised if its cations' strongest Bragg peak is over half a perfect crystal's. Glassy ones have 0.15 to 0.4 of it, and some lie between.", "The hybrid's gaps of these glasses can miss those of real films by about 2 eV either way. Silica's is 9.9 eV against a measured 8.9 (Afanas'ev and Stesmans, 2000), and MgO's barriers on GaN are 2.3 eV for holes and 0.1 for electrons, against a measured 1.2 and 2.8 (Supardan and colleagues, 2019)."], "against_photoemission": "This very pair wasn't compared. In the check's TiO₂ on GaN, the insulator's conduction edge over the channel's valence edge is 0.53 eV above one group's measured value, and the barrier for holes is 0.34 eV above one group's measured value. This design may miss by another amount.", "quench_ps": 13.8, "partly_crystallised": false, "strongest_bragg_peak_of_the_cations": 0.178, "barriers_ev": {"electrons": 1.538, "holes": 1.054}, "r2scan_gap_at_one_k_point_ev": 2.249, "largest_force_left_ev_angstrom": 0.042, "structure_from_learned_potential": {"lattice_angstrom": [[9.567, 5.524, 0.0], [-9.567, 5.524, 0.0], [0.0, 0.0, 47.7]], "sites_fractional": [["Ga", 0.0004, 0.4995, 0.5809], ["Ga", 0.1676, 0.8314, 0.589], ["Ga", 0.0008, 0.0091, 0.5908], ["Ga", 0.1771, 0.3338, 0.5872], ["Ga", 0.3382, 0.6651, 0.5855], ["Ga", 0.3323, 0.1657, 0.5879], ["Ga", 0.504, 0.503, 0.5885], ["Ga", 0.666, 0.8393, 0.5886], ["Ga", 0.4983, 0.9999, 0.588], ["Ga", 0.6654, 0.3327, 0.5881], ["Ga", 0.8351, 0.6728, 0.592], ["Ga", 0.8303, 0.1643, 0.5899], ["N", 0.1678, 0.6658, 0.5739], ["N", 0.3315, 0.998, 0.5749], ["N", 0.168, 0.1654, 0.5737], ["N", 0.3385, 0.5002, 0.5732], ["N", 0.4991, 0.8358, 0.5737], ["N", 0.5015, 0.335, 0.5746], ["N", 0.6695, 0.6718, 0.5761], ["N", 0.8334, 0.003, 0.5748], ["N", 0.6678, 0.1679, 0.5747], ["N", 0.8333, 0.5021, 0.5757], ["N", 0.0024, 0.8377, 0.5767], ["N", 0.0025, 0.3313, 0.5766], ["Ga", 0.1685, 0.6688, 0.5326], ["Ga", 0.3331, 0.9999, 0.534], ["Ga", 0.1664, 0.1651, 0.5336], ["Ga", 0.3345, 0.4996, 0.533], ["Ga", 0.501, 0.8345, 0.5333], ["Ga", 0.4996, 0.3335, 0.5339], ["Ga", 0.6672, 0.6677, 0.5347], ["Ga", 0.8338, 0.0001, 0.5343], ["Ga", 0.6669, 0.1666, 0.534], ["Ga", 0.831, 0.5008, 0.5336], ["Ga", 0.0001, 0.8344, 0.5353], ["Ga", 0.0, 0.3305, 0.5335], ["N", 0.0, 0.5, 0.5203], ["N", 0.1667, 0.8333, 0.5203], ["N", 0.0, 0.0, 0.5203], ["N", 0.1667, 0.3333, 0.5203], ["N", 0.3333, 0.6667, 0.5203], ["N", 0.3333, 0.1667, 0.5203], ["N", 0.5, 0.5, 0.5203], ["N", 0.6667, 0.8333, 0.5203], ["N", 0.5, 0.0, 0.5203], ["N", 0.6667, 0.3333, 0.5203], ["N", 0.8333, 0.6667, 0.5203], ["N", 0.8333, 0.1667, 0.5203], ["Ga", 0.0, 0.5, 0.4793], ["Ga", 0.1667, 0.8333, 0.4793], ["Ga", 0.0, 0.0, 0.4793], ["Ga", 0.1667, 0.3333, 0.4793], ["Ga", 0.3333, 0.6667, 0.4793], ["Ga", 0.3333, 0.1667, 0.4793], ["Ga", 0.5, 0.5, 0.4793], ["Ga", 0.6667, 0.8333, 0.4793], ["Ga", 0.5, 0.0, 0.4793], ["Ga", 0.6667, 0.3333, 0.4793], ["Ga", 0.8333, 0.6667, 0.4793], ["Ga", 0.8333, 0.1667, 0.4793], ["N", 0.1667, 0.6667, 0.4659], ["N", 0.3333, 1.0, 0.4659], ["N", 0.1667, 0.1667, 0.4659], ["N", 0.3333, 0.5, 0.4659], ["N", 0.5, 0.8333, 0.4659], ["N", 0.5, 0.3333, 0.4659], ["N", 0.6667, 0.6667, 0.4659], ["N", 0.8333, 1.0, 0.4659], ["N", 0.6667, 0.1667, 0.4659], ["N", 0.8333, 0.5, 0.4659], ["N", 0.0, 0.8333, 0.4659], ["N", 1.0, 0.3333, 0.4659], ["Ga", 0.1667, 0.6667, 0.4249], ["Ga", 0.3333, 1.0, 0.4249], ["Ga", 0.1667, 0.1667, 0.4249], ["Ga", 0.3333, 0.5, 0.4249], ["Ga", 0.5, 0.8333, 0.4249], ["Ga", 0.5, 0.3333, 0.4249], ["Ga", 0.6667, 0.6667, 0.4249], ["Ga", 0.8333, 1.0, 0.4249], ["Ga", 0.6667, 0.1667, 0.4249], ["Ga", 0.8333, 0.5, 0.4249], ["Ga", 0.0, 0.8333, 0.4249], ["Ga", 1.0, 0.3333, 0.4249], ["N", 0.0, 0.5, 0.4114], ["N", 0.1667, 0.8333, 0.4114], ["N", 0.0, 0.0, 0.4114], ["N", 0.1667, 0.3333, 0.4114], ["N", 0.3333, 0.6667, 0.4114], ["N", 0.3333, 0.1667, 0.4114], ["N", 0.5, 0.5, 0.4114], ["N", 0.6667, 0.8333, 0.4114], ["N", 0.5, 0.0, 0.4114], ["N", 0.6667, 0.3333, 0.4114], ["N", 0.8333, 0.6667, 0.4114], ["N", 0.8333, 0.1667, 0.4114], ["Ga", 0.0, 0.5, 0.3704], ["Ga", 0.1667, 0.8333, 0.3704], ["Ga", 0.0, 0.0, 0.3704], ["Ga", 0.1667, 0.3333, 0.3704], ["Ga", 0.3333, 0.6667, 0.3704], ["Ga", 0.3333, 0.1667, 0.3704], ["Ga", 0.5, 0.5, 0.3704], ["Ga", 0.6667, 0.8333, 0.3704], ["Ga", 0.5, 0.0, 0.3704], ["Ga", 0.6667, 0.3333, 0.3704], ["Ga", 0.8333, 0.6667, 0.3704], ["Ga", 0.8333, 0.1667, 0.3704], ["N", 0.1667, 0.6667, 0.357], ["N", 0.3333, 1.0, 0.357], ["N", 0.1667, 0.1667, 0.357], ["N", 0.3333, 0.5, 0.357], ["N", 0.5, 0.8333, 0.357], ["N", 0.5, 0.3333, 0.357], ["N", 0.6667, 0.6667, 0.357], ["N", 0.8333, 1.0, 0.357], ["N", 0.6667, 0.1667, 0.357], ["N", 0.8333, 0.5, 0.357], ["N", 0.0, 0.8333, 0.357], ["N", 1.0, 0.3333, 0.357], ["H", 0.3333, 1.0, 0.3356], ["H", 0.1667, 0.1667, 0.3356], ["H", 0.3333, 0.5, 0.3356], ["H", 0.5, 0.8333, 0.3356], ["H", 0.6667, 0.6667, 0.3356], ["H", 0.6667, 0.1667, 0.3356], ["H", 0.8333, 0.5, 0.3356], ["H", 0.0, 0.8333, 0.3356], ["H", 1.0, 0.3333, 0.3356], ["Ga", 0.9987, 0.4966, 0.0], ["Ga", 0.168, 0.8327, 0.9992], ["Ga", 0.9953, 0.9911, 0.9976], ["Ga", 0.1619, 0.3239, 0.0007], ["Ga", 0.3309, 0.6603, 0.9986], ["Ga", 0.3344, 0.1664, 0.9983], ["Ga", 0.5005, 0.4964, 0.0018], ["Ga", 0.6648, 0.834, 0.0002], ["Ga", 0.5032, 0.0024, 0.9983], ["Ga", 0.6674, 0.334, 0.0019], ["Ga", 0.8408, 0.6667, 0.0037], ["Ga", 0.8334, 0.1669, 0.0015], ["N", 0.1673, 0.6662, 0.0127], ["N", 0.3352, 0.0, 0.0118], ["N", 0.1642, 0.1581, 0.0122], ["N", 0.3322, 0.4944, 0.0132], ["N", 0.4957, 0.8313, 0.012], ["N", 0.4983, 0.33, 0.0142], ["N", 0.6688, 0.6664, 0.0137], ["N", 0.8329, 0.998, 0.0131], ["N", 0.6653, 0.1655, 0.0144], ["N", 0.8352, 0.4977, 0.0145], ["N", 0.0051, 0.8344, 0.0145], ["N", 0.0, 0.3316, 0.0146], ["Ga", 0.1669, 0.6669, 0.0539], ["Ga", 0.3339, 0.0003, 0.0535], ["Ga", 0.1663, 0.1649, 0.0537], ["Ga", 0.3329, 0.4994, 0.0543], ["Ga", 0.499, 0.8333, 0.0537], ["Ga", 0.4993, 0.3323, 0.0548], ["Ga", 0.6668, 0.6669, 0.0547], ["Ga", 0.834, 0.9997, 0.0541], ["Ga", 0.6662, 0.1659, 0.0547], ["Ga", 0.834, 0.4992, 0.0552], ["Ga", 0.0018, 0.8349, 0.0548], ["Ga", 0.0001, 0.3334, 0.0548], ["N", 0.0, 0.5, 0.0679], ["N", 0.1667, 0.8333, 0.0679], ["N", 0.0, 0.0, 0.0679], ["N", 0.1667, 0.3333, 0.0679], ["N", 0.3333, 0.6667, 0.0679], ["N", 0.3333, 0.1667, 0.0679], ["N", 0.5, 0.5, 0.0679], ["N", 0.6667, 0.8333, 0.0679], ["N", 0.5, 0.0, 0.0679], ["N", 0.6667, 0.3333, 0.0679], ["N", 0.8333, 0.6667, 0.0679], ["N", 0.8333, 0.1667, 0.0679], ["Ga", 0.0, 0.5, 0.1089], ["Ga", 0.1667, 0.8333, 0.1089], ["Ga", 0.0, 0.0, 0.1089], ["Ga", 0.1667, 0.3333, 0.1089], ["Ga", 0.3333, 0.6667, 0.1089], ["Ga", 0.3333, 0.1667, 0.1089], ["Ga", 0.5, 0.5, 0.1089], ["Ga", 0.6667, 0.8333, 0.1089], ["Ga", 0.5, 0.0, 0.1089], ["Ga", 0.6667, 0.3333, 0.1089], ["Ga", 0.8333, 0.6667, 0.1089], ["Ga", 0.8333, 0.1667, 0.1089], ["N", 0.1667, 0.6667, 0.1223], ["N", 0.3333, 1.0, 0.1223], ["N", 0.1667, 0.1667, 0.1223], ["N", 0.3333, 0.5, 0.1223], ["N", 0.5, 0.8333, 0.1223], ["N", 0.5, 0.3333, 0.1223], ["N", 0.6667, 0.6667, 0.1223], ["N", 0.8333, 1.0, 0.1223], ["N", 0.6667, 0.1667, 0.1223], ["N", 0.8333, 0.5, 0.1223], ["N", 0.0, 0.8333, 0.1223], ["N", 1.0, 0.3333, 0.1223], ["Ga", 0.1667, 0.6667, 0.1633], ["Ga", 0.3333, 1.0, 0.1633], ["Ga", 0.1667, 0.1667, 0.1633], ["Ga", 0.3333, 0.5, 0.1633], ["Ga", 0.5, 0.8333, 0.1633], ["Ga", 0.5, 0.3333, 0.1633], ["Ga", 0.6667, 0.6667, 0.1633], ["Ga", 0.8333, 1.0, 0.1633], ["Ga", 0.6667, 0.1667, 0.1633], ["Ga", 0.8333, 0.5, 0.1633], ["Ga", 0.0, 0.8333, 0.1633], ["Ga", 1.0, 0.3333, 0.1633], ["N", 0.0, 0.5, 0.1768], ["N", 0.1667, 0.8333, 0.1768], ["N", 0.0, 0.0, 0.1768], ["N", 0.1667, 0.3333, 0.1768], ["N", 0.3333, 0.6667, 0.1768], ["N", 0.3333, 0.1667, 0.1768], ["N", 0.5, 0.5, 0.1768], ["N", 0.6667, 0.8333, 0.1768], ["N", 0.5, 0.0, 0.1768], ["N", 0.6667, 0.3333, 0.1768], ["N", 0.8333, 0.6667, 0.1768], ["N", 0.8333, 0.1667, 0.1768], ["Ga", 0.0, 0.5, 0.2178], ["Ga", 0.1667, 0.8333, 0.2178], ["Ga", 0.0, 0.0, 0.2178], ["Ga", 0.1667, 0.3333, 0.2178], ["Ga", 0.3333, 0.6667, 0.2178], ["Ga", 0.3333, 0.1667, 0.2178], ["Ga", 0.5, 0.5, 0.2178], ["Ga", 0.6667, 0.8333, 0.2178], ["Ga", 0.5, 0.0, 0.2178], ["Ga", 0.6667, 0.3333, 0.2178], ["Ga", 0.8333, 0.6667, 0.2178], ["Ga", 0.8333, 0.1667, 0.2178], ["N", 0.1667, 0.6667, 0.2312], ["N", 0.3333, 1.0, 0.2312], ["N", 0.1667, 0.1667, 0.2312], ["N", 0.3333, 0.5, 0.2312], ["N", 0.5, 0.8333, 0.2312], ["N", 0.5, 0.3333, 0.2312], ["N", 0.6667, 0.6667, 0.2312], ["N", 0.8333, 1.0, 0.2312], ["N", 0.6667, 0.1667, 0.2312], ["N", 0.8333, 0.5, 0.2312], ["N", 0.0, 0.8333, 0.2312], ["N", 1.0, 0.3333, 0.2312], ["H", 0.3333, 1.0, 0.2526], ["H", 0.1667, 0.1667, 0.2526], ["H", 0.3333, 0.5, 0.2526], ["H", 0.5, 0.8333, 0.2526], ["H", 0.6667, 0.6667, 0.2526], ["H", 0.6667, 0.1667, 0.2526], ["H", 0.8333, 0.5, 0.2526], ["H", 0.0, 0.8333, 0.2526], ["H", 1.0, 0.3333, 0.2526], ["O", 0.5246, 0.034, 0.9593], ["O", 0.6445, 0.7998, 0.9619], ["O", 0.6447, 0.8699, 0.6258], ["Ti", 0.6763, 0.2539, 0.7263], ["Sr", 0.7643, 0.5789, 0.735], ["Ti", 0.4572, 0.8715, 0.8737], ["O", 0.5987, 0.129, 0.6734], ["O", 0.8146, 0.166, 0.6293], ["Sr", 0.7412, 0.3807, 0.8131], ["O", 0.3365, 0.7365, 0.6755], ["O", 0.4939, 0.054, 0.873], ["O", 0.3487, 0.8083, 0.9037], ["Sr", 0.3006, 0.2187, 0.7113], ["Sr", 0.2736, 0.7712, 0.7726], ["O", 0.5542, 0.5564, 0.7642], ["O", 0.8442, 0.6284, 0.8197], ["O", 0.0752, 0.5138, 0.6575], ["Ti", 0.4175, 0.6618, 0.834], ["Ti", 0.0391, 0.9539, 0.8709], ["O", 0.3586, 0.1936, 0.9593], ["O", 0.9009, 0.2844, 0.8055], ["O", 0.4236, 0.3842, 0.9115], ["O", 0.6686, 0.3374, 0.963], ["O", 0.283, 0.587, 0.8049], ["Sr", 0.455, 0.9255, 0.7073], ["O", 0.3912, 0.6944, 0.7362], ["O", 0.1463, 0.8521, 0.8036], ["Sr", 0.7878, 0.6061, 0.8779], ["Sr", 0.8428, 0.5007, 0.6596], ["Sr", 0.8387, 0.9479, 0.7176], ["O", 0.6606, 0.3263, 0.6271], ["O", 0.1744, 0.7976, 0.6274], ["O", 0.299, 0.1787, 0.763], ["Ti", 0.6939, 0.6722, 0.9522], ["O", 0.131, 0.3047, 0.9624], ["O", 0.3076, 0.6146, 0.9606], ["Sr", 0.9417, 0.1119, 0.9285], ["Ti", 0.2248, 0.678, 0.6454], ["Sr", 0.029, 0.8768, 0.6514], ["O", 0.4851, 0.2589, 0.8053], ["O", 0.9764, 0.6868, 0.9139], ["O", 0.9675, 0.9524, 0.9598], ["Ti", 0.4662, 0.1815, 0.7703], ["Ti", 0.0652, 0.8373, 0.7177], ["Sr", 0.0703, 0.0023, 0.7832], ["O", 0.77, 0.4047, 0.7063], ["O", 0.0962, 0.9966, 0.699], ["O", 0.0453, 0.5402, 0.8375], ["O", 0.0073, 0.487, 0.9618], ["O", 0.0012, 0.0427, 0.6277], ["O", 0.8435, 0.6727, 0.6295], ["O", 0.0752, 0.9622, 0.9088], ["O", 0.4609, 0.2817, 0.6713], ["Ti", 0.752, 0.9404, 0.8594], ["Ti", 0.5177, 0.19, 0.647], ["O", 0.6001, 0.8421, 0.8331], ["O", 0.8551, 0.677, 0.9645], ["Sr", 0.2528, 0.3394, 0.8748], ["O", 0.7233, 0.3636, 0.8652], ["O", 0.3483, 0.8105, 0.8428], ["O", 0.6435, 0.6932, 0.7111], ["O", 0.5047, 0.4993, 0.6278], ["Ti", 0.3649, 0.351, 0.6458], ["Ti", 0.9478, 0.1879, 0.8336], ["O", 0.7769, 0.1699, 0.7382], ["Sr", 0.1963, 0.5359, 0.7065], ["Ti", 0.0287, 0.6942, 0.8231], ["Ti", 0.5505, 0.69, 0.7425], ["Sr", 0.3466, 0.3937, 0.7919], ["O", 0.6879, 0.6675, 0.9163], ["O", 0.5377, 0.5, 0.9627], ["O", 0.561, 0.2291, 0.9169], ["O", 0.6716, 0.8487, 0.761], ["O", 0.4615, 0.0218, 0.7818], ["Ti", 0.9786, 0.2551, 0.7444], ["Ti", 0.0803, 0.465, 0.8029], ["Ti", 0.6619, 0.0204, 0.6469], ["O", 0.9554, 0.092, 0.8712], ["O", 0.3111, 0.4084, 0.677], ["O", 0.0534, 0.7925, 0.8582], ["Sr", 0.3386, 0.0039, 0.9246], ["O", 0.7622, 0.1344, 0.8522], ["O", 0.2162, 0.331, 0.6242], ["O", 0.4987, 0.5594, 0.8268], ["O", 0.6306, 0.8906, 0.8884], ["O", 0.1926, 0.0904, 0.8556], ["O", 0.2159, 0.8233, 0.7269], ["O", 0.131, 0.3175, 0.8284], ["O", 0.1137, 0.4049, 0.7644], ["Sr", 0.7029, 0.0457, 0.7865], ["O", 0.3667, 0.6124, 0.8696], ["O", 0.7765, 0.1998, 0.9111], ["O", 0.9493, 0.819, 0.7472], ["O", 0.337, 0.6468, 0.6234], ["O", 0.044, 0.2705, 0.7096], ["Sr", 0.3484, 0.0291, 0.8311], ["O", 0.4841, 0.1503, 0.7273], ["Ti", 0.0091, 0.8149, 0.9396], ["Sr", 0.1266, 0.6241, 0.8847], ["Sr", 0.7125, 0.7323, 0.8041], ["Ti", 0.4961, 0.3331, 0.9385], ["O", 0.3515, 0.1745, 0.6265], ["Sr", 0.5405, 0.6876, 0.6619], ["Ti", 0.1435, 0.4627, 0.9475], ["O", 0.9514, 0.7025, 0.6938], ["O", 0.9615, 0.1015, 0.758], ["O", 0.8138, 0.1688, 0.9635], ["O", 0.8845, 0.0224, 0.8167], ["O", 0.681, 0.9456, 0.6794], ["O", 0.0298, 0.5792, 0.7869], ["Sr", 0.4543, 0.656, 0.9186], ["Sr", 0.0304, 0.2501, 0.6563], ["O", 0.1609, 0.8455, 0.9599], ["Ti", 0.6796, 0.203, 0.8802], ["Ti", 0.6794, 0.193, 0.9452], ["O", 0.5042, 0.0204, 0.6268], ["O", 0.8316, 0.8317, 0.8602], ["O", 0.6654, 0.3273, 0.7611], ["O", 0.1502, 0.4412, 0.9103]]}, "structure_after_r2scan": {"lattice_angstrom": [[9.567, 5.524, 0.0], [-9.567, 5.524, 0.0], [0.0, 0.0, 47.7]], "sites_fractional": [["Ga", 0.0, 0.4998, 0.5815], ["Ga", 0.1674, 0.8319, 0.589], ["Ga", 1.0, 0.0088, 0.5906], ["Ga", 0.176, 0.3337, 0.5875], ["Ga", 0.3372, 0.665, 0.5858], ["Ga", 0.3318, 0.1661, 0.5876], ["Ga", 0.5032, 0.5029, 0.5887], ["Ga", 0.6651, 0.8392, 0.5889], ["Ga", 0.4976, 0.0001, 0.5877], ["Ga", 0.665, 0.3329, 0.5883], ["Ga", 0.8344, 0.6723, 0.592], ["Ga", 0.8293, 0.1641, 0.5898], ["N", 0.1676, 0.6661, 0.574], ["N", 0.3311, 0.9985, 0.5747], ["N", 0.1674, 0.1659, 0.5737], ["N", 0.3378, 0.5002, 0.5734], ["N", 0.4982, 0.8355, 0.5738], ["N", 0.5012, 0.3356, 0.5746], ["N", 0.6686, 0.6718, 0.5762], ["N", 0.8322, 0.0027, 0.5748], ["N", 0.6673, 0.1682, 0.5747], ["N", 0.8329, 0.502, 0.5756], ["N", 0.0019, 0.8374, 0.5766], ["N", 0.0018, 0.3314, 0.5765], ["Ga", 0.1684, 0.6687, 0.5329], ["Ga", 0.3331, 0.9999, 0.534], ["Ga", 0.1664, 0.1653, 0.5337], ["Ga", 0.3345, 0.4996, 0.5333], ["Ga", 0.5008, 0.8344, 0.5335], ["Ga", 0.4997, 0.3337, 0.534], ["Ga", 0.6671, 0.6677, 0.5349], ["Ga", 0.8335, 0.0, 0.5343], ["Ga", 0.6668, 0.1667, 0.5341], ["Ga", 0.831, 0.5008, 0.5337], ["Ga", 0.0, 0.8345, 0.5353], ["Ga", 1.0, 0.3306, 0.5337], ["N", 0.0, 0.5, 0.5203], ["N", 0.1667, 0.8333, 0.5203], ["N", 0.0, 0.0, 0.5203], ["N", 0.1667, 0.3333, 0.5203], ["N", 0.3333, 0.6667, 0.5203], ["N", 0.3333, 0.1667, 0.5203], ["N", 0.5, 0.5, 0.5203], ["N", 0.6667, 0.8333, 0.5203], ["N", 0.5, 0.0, 0.5203], ["N", 0.6667, 0.3333, 0.5203], ["N", 0.8333, 0.6667, 0.5203], ["N", 0.8333, 0.1667, 0.5203], ["Ga", 0.0, 0.5, 0.4793], ["Ga", 0.1667, 0.8333, 0.4793], ["Ga", 0.0, 0.0, 0.4793], ["Ga", 0.1667, 0.3333, 0.4793], ["Ga", 0.3333, 0.6667, 0.4793], ["Ga", 0.3333, 0.1667, 0.4793], ["Ga", 0.5, 0.5, 0.4793], ["Ga", 0.6667, 0.8333, 0.4793], ["Ga", 0.5, 0.0, 0.4793], ["Ga", 0.6667, 0.3333, 0.4793], ["Ga", 0.8333, 0.6667, 0.4793], ["Ga", 0.8333, 0.1667, 0.4793], ["N", 0.1667, 0.6667, 0.4659], ["N", 0.3333, 1.0, 0.4659], ["N", 0.1667, 0.1667, 0.4659], ["N", 0.3333, 0.5, 0.4659], ["N", 0.5, 0.8333, 0.4659], ["N", 0.5, 0.3333, 0.4659], ["N", 0.6667, 0.6667, 0.4659], ["N", 0.8333, 1.0, 0.4659], ["N", 0.6667, 0.1667, 0.4659], ["N", 0.8333, 0.5, 0.4659], ["N", 0.0, 0.8333, 0.4659], ["N", 1.0, 0.3333, 0.4659], ["Ga", 0.1667, 0.6667, 0.4249], ["Ga", 0.3333, 1.0, 0.4249], ["Ga", 0.1667, 0.1667, 0.4249], ["Ga", 0.3333, 0.5, 0.4249], ["Ga", 0.5, 0.8333, 0.4249], ["Ga", 0.5, 0.3333, 0.4249], ["Ga", 0.6667, 0.6667, 0.4249], ["Ga", 0.8333, 1.0, 0.4249], ["Ga", 0.6667, 0.1667, 0.4249], ["Ga", 0.8333, 0.5, 0.4249], ["Ga", 0.0, 0.8333, 0.4249], ["Ga", 1.0, 0.3333, 0.4249], ["N", 0.0, 0.5, 0.4114], ["N", 0.1667, 0.8333, 0.4114], ["N", 0.0, 0.0, 0.4114], ["N", 0.1667, 0.3333, 0.4114], ["N", 0.3333, 0.6667, 0.4114], ["N", 0.3333, 0.1667, 0.4114], ["N", 0.5, 0.5, 0.4114], ["N", 0.6667, 0.8333, 0.4114], ["N", 0.5, 0.0, 0.4114], ["N", 0.6667, 0.3333, 0.4114], ["N", 0.8333, 0.6667, 0.4114], ["N", 0.8333, 0.1667, 0.4114], ["Ga", 0.0, 0.5, 0.3704], ["Ga", 0.1667, 0.8333, 0.3704], ["Ga", 0.0, 0.0, 0.3704], ["Ga", 0.1667, 0.3333, 0.3704], ["Ga", 0.3333, 0.6667, 0.3704], ["Ga", 0.3333, 0.1667, 0.3704], ["Ga", 0.5, 0.5, 0.3704], ["Ga", 0.6667, 0.8333, 0.3704], ["Ga", 0.5, 0.0, 0.3704], ["Ga", 0.6667, 0.3333, 0.3704], ["Ga", 0.8333, 0.6667, 0.3704], ["Ga", 0.8333, 0.1667, 0.3704], ["N", 0.1667, 0.6667, 0.357], ["N", 0.3333, 1.0, 0.357], ["N", 0.1667, 0.1667, 0.357], ["N", 0.3333, 0.5, 0.357], ["N", 0.5, 0.8333, 0.357], ["N", 0.5, 0.3333, 0.357], ["N", 0.6667, 0.6667, 0.357], ["N", 0.8333, 1.0, 0.357], ["N", 0.6667, 0.1667, 0.357], ["N", 0.8333, 0.5, 0.357], ["N", 0.0, 0.8333, 0.357], ["N", 1.0, 0.3333, 0.357], ["H", 0.3333, 1.0, 0.3356], ["H", 0.1667, 0.1667, 0.3356], ["H", 0.3333, 0.5, 0.3356], ["H", 0.5, 0.8333, 0.3356], ["H", 0.6667, 0.6667, 0.3356], ["H", 0.6667, 0.1667, 0.3356], ["H", 0.8333, 0.5, 0.3356], ["H", 0.0, 0.8333, 0.3356], ["H", 1.0, 0.3333, 0.3356], ["Ga", 0.9984, 0.498, 0.0001], ["Ga", 0.1675, 0.8345, 0.9991], ["Ga", 0.9951, 0.9934, 0.9977], ["Ga", 0.1616, 0.3261, 0.0004], ["Ga", 0.3304, 0.6623, 0.9986], ["Ga", 0.3338, 0.1674, 0.9985], ["Ga", 0.4994, 0.4968, 0.002], ["Ga", 0.6641, 0.8348, 0.0], ["Ga", 0.5025, 0.0038, 0.9982], ["Ga", 0.667, 0.3353, 0.0018], ["Ga", 0.8404, 0.6684, 0.0033], ["Ga", 0.8328, 0.168, 0.0015], ["N", 0.1671, 0.6678, 0.0127], ["N", 0.3348, 0.0012, 0.012], ["N", 0.164, 0.1604, 0.0122], ["N", 0.3317, 0.4963, 0.0131], ["N", 0.4958, 0.8328, 0.012], ["N", 0.498, 0.3309, 0.0143], ["N", 0.6681, 0.6672, 0.0136], ["N", 0.8321, 0.9987, 0.0131], ["N", 0.6649, 0.1669, 0.0144], ["N", 0.8347, 0.4996, 0.0144], ["N", 0.0044, 0.8357, 0.0143], ["N", 0.9997, 0.3329, 0.0146], ["Ga", 0.1669, 0.6673, 0.0538], ["Ga", 0.3338, 0.0004, 0.0535], ["Ga", 0.1662, 0.1653, 0.0536], ["Ga", 0.3326, 0.4996, 0.0542], ["Ga", 0.499, 0.8336, 0.0537], ["Ga", 0.4993, 0.3323, 0.0548], ["Ga", 0.6669, 0.6671, 0.0547], ["Ga", 0.8338, 0.9999, 0.0541], ["Ga", 0.666, 0.1661, 0.0547], ["Ga", 0.8339, 0.4996, 0.055], ["Ga", 0.0017, 0.8349, 0.0547], ["Ga", 1.0, 0.3334, 0.0548], ["N", 0.0, 0.5, 0.0679], ["N", 0.1667, 0.8333, 0.0679], ["N", 0.0, 0.0, 0.0679], ["N", 0.1667, 0.3333, 0.0679], ["N", 0.3333, 0.6667, 0.0679], ["N", 0.3333, 0.1667, 0.0679], ["N", 0.5, 0.5, 0.0679], ["N", 0.6667, 0.8333, 0.0679], ["N", 0.5, 0.0, 0.0679], ["N", 0.6667, 0.3333, 0.0679], ["N", 0.8333, 0.6667, 0.0679], ["N", 0.8333, 0.1667, 0.0679], ["Ga", 0.0, 0.5, 0.1089], ["Ga", 0.1667, 0.8333, 0.1089], ["Ga", 0.0, 0.0, 0.1089], ["Ga", 0.1667, 0.3333, 0.1089], ["Ga", 0.3333, 0.6667, 0.1089], ["Ga", 0.3333, 0.1667, 0.1089], ["Ga", 0.5, 0.5, 0.1089], ["Ga", 0.6667, 0.8333, 0.1089], ["Ga", 0.5, 0.0, 0.1089], ["Ga", 0.6667, 0.3333, 0.1089], ["Ga", 0.8333, 0.6667, 0.1089], ["Ga", 0.8333, 0.1667, 0.1089], ["N", 0.1667, 0.6667, 0.1223], ["N", 0.3333, 1.0, 0.1223], ["N", 0.1667, 0.1667, 0.1223], ["N", 0.3333, 0.5, 0.1223], ["N", 0.5, 0.8333, 0.1223], ["N", 0.5, 0.3333, 0.1223], ["N", 0.6667, 0.6667, 0.1223], ["N", 0.8333, 1.0, 0.1223], ["N", 0.6667, 0.1667, 0.1223], ["N", 0.8333, 0.5, 0.1223], ["N", 0.0, 0.8333, 0.1223], ["N", 1.0, 0.3333, 0.1223], ["Ga", 0.1667, 0.6667, 0.1633], ["Ga", 0.3333, 1.0, 0.1633], ["Ga", 0.1667, 0.1667, 0.1633], ["Ga", 0.3333, 0.5, 0.1633], ["Ga", 0.5, 0.8333, 0.1633], ["Ga", 0.5, 0.3333, 0.1633], ["Ga", 0.6667, 0.6667, 0.1633], ["Ga", 0.8333, 1.0, 0.1633], ["Ga", 0.6667, 0.1667, 0.1633], ["Ga", 0.8333, 0.5, 0.1633], ["Ga", 0.0, 0.8333, 0.1633], ["Ga", 1.0, 0.3333, 0.1633], ["N", 0.0, 0.5, 0.1768], ["N", 0.1667, 0.8333, 0.1768], ["N", 0.0, 0.0, 0.1768], ["N", 0.1667, 0.3333, 0.1768], ["N", 0.3333, 0.6667, 0.1768], ["N", 0.3333, 0.1667, 0.1768], ["N", 0.5, 0.5, 0.1768], ["N", 0.6667, 0.8333, 0.1768], ["N", 0.5, 0.0, 0.1768], ["N", 0.6667, 0.3333, 0.1768], ["N", 0.8333, 0.6667, 0.1768], ["N", 0.8333, 0.1667, 0.1768], ["Ga", 0.0, 0.5, 0.2178], ["Ga", 0.1667, 0.8333, 0.2178], ["Ga", 0.0, 0.0, 0.2178], ["Ga", 0.1667, 0.3333, 0.2178], ["Ga", 0.3333, 0.6667, 0.2178], ["Ga", 0.3333, 0.1667, 0.2178], ["Ga", 0.5, 0.5, 0.2178], ["Ga", 0.6667, 0.8333, 0.2178], ["Ga", 0.5, 0.0, 0.2178], ["Ga", 0.6667, 0.3333, 0.2178], ["Ga", 0.8333, 0.6667, 0.2178], ["Ga", 0.8333, 0.1667, 0.2178], ["N", 0.1667, 0.6667, 0.2312], ["N", 0.3333, 1.0, 0.2312], ["N", 0.1667, 0.1667, 0.2312], ["N", 0.3333, 0.5, 0.2312], ["N", 0.5, 0.8333, 0.2312], ["N", 0.5, 0.3333, 0.2312], ["N", 0.6667, 0.6667, 0.2312], ["N", 0.8333, 1.0, 0.2312], ["N", 0.6667, 0.1667, 0.2312], ["N", 0.8333, 0.5, 0.2312], ["N", 0.0, 0.8333, 0.2312], ["N", 1.0, 0.3333, 0.2312], ["H", 0.3333, 1.0, 0.2526], ["H", 0.1667, 0.1667, 0.2526], ["H", 0.3333, 0.5, 0.2526], ["H", 0.5, 0.8333, 0.2526], ["H", 0.6667, 0.6667, 0.2526], ["H", 0.6667, 0.1667, 0.2526], ["H", 0.8333, 0.5, 0.2526], ["H", 0.0, 0.8333, 0.2526], ["H", 1.0, 0.3333, 0.2526], ["O", 0.5221, 0.0354, 0.9594], ["O", 0.6415, 0.7992, 0.9618], ["O", 0.6419, 0.8697, 0.6259], ["Ti", 0.6673, 0.2661, 0.7284], ["Sr", 0.765, 0.5922, 0.738], ["Ti", 0.459, 0.8856, 0.8726], ["O", 0.5933, 0.1284, 0.6727], ["O", 0.8135, 0.1666, 0.6291], ["Sr", 0.728, 0.3901, 0.8146], ["O", 0.3347, 0.7412, 0.6757], ["O", 0.4877, 0.0641, 0.8721], ["O", 0.3512, 0.8183, 0.903], ["Sr", 0.2972, 0.2213, 0.7114], ["Sr", 0.2657, 0.7785, 0.7722], ["O", 0.5482, 0.5656, 0.7652], ["O", 0.8338, 0.6396, 0.8185], ["O", 0.0726, 0.5166, 0.6576], ["Ti", 0.4033, 0.666, 0.8353], ["Ti", 0.0303, 0.9611, 0.8707], ["O", 0.3554, 0.1929, 0.9596], ["O", 0.8869, 0.2923, 0.806], ["O", 0.4095, 0.3742, 0.912], ["O", 0.6669, 0.3393, 0.9631], ["O", 0.2706, 0.5937, 0.8057], ["Sr", 0.4538, 0.932, 0.7076], ["O", 0.384, 0.6984, 0.7362], ["O", 0.1385, 0.8601, 0.8031], ["Sr", 0.791, 0.6176, 0.8781], ["Sr", 0.8377, 0.5015, 0.6611], ["Sr", 0.8357, 0.9549, 0.7179], ["O", 0.6599, 0.3287, 0.6272], ["O", 0.1728, 0.7998, 0.6273], ["O", 0.2908, 0.1875, 0.7632], ["Ti", 0.6873, 0.6689, 0.9521], ["O", 0.1313, 0.3117, 0.9622], ["O", 0.3065, 0.6212, 0.9605], ["Sr", 0.9473, 0.1236, 0.9285], ["Ti", 0.2221, 0.6802, 0.6456], ["Sr", 0.0252, 0.8749, 0.6517], ["O", 0.4715, 0.2649, 0.8064], ["O", 0.9765, 0.6951, 0.9139], ["O", 0.9681, 0.9593, 0.9598], ["Ti", 0.4562, 0.1891, 0.7716], ["Ti", 0.063, 0.8497, 0.718], ["Sr", 0.0628, 0.0139, 0.7845], ["O", 0.7527, 0.4154, 0.7076], ["O", 0.0878, 0.0048, 0.6983], ["O", 0.0295, 0.5472, 0.8373], ["O", 0.0034, 0.4896, 0.962], ["O", 0.9983, 0.0397, 0.6275], ["O", 0.8425, 0.6708, 0.6294], ["O", 0.0727, 0.9687, 0.9084], ["O", 0.4545, 0.2793, 0.6711], ["Ti", 0.7489, 0.9537, 0.8617], ["Ti", 0.5147, 0.1906, 0.6465], ["O", 0.5824, 0.8505, 0.8372], ["O", 0.852, 0.6813, 0.964], ["Sr", 0.2432, 0.3432, 0.8749], ["O", 0.7162, 0.3747, 0.8665], ["O", 0.332, 0.8107, 0.8445], ["O", 0.6407, 0.7012, 0.7121], ["O", 0.5018, 0.5003, 0.628], ["Ti", 0.3621, 0.3514, 0.6459], ["Ti", 0.9328, 0.1979, 0.8341], ["O", 0.7713, 0.1837, 0.7388], ["Sr", 0.1978, 0.5344, 0.7057], ["Ti", 0.018, 0.7021, 0.8222], ["Ti", 0.5453, 0.6981, 0.7432], ["Sr", 0.3389, 0.4036, 0.7922], ["O", 0.6772, 0.6616, 0.9161], ["O", 0.5321, 0.4979, 0.9629], ["O", 0.5578, 0.2303, 0.9168], ["O", 0.6628, 0.8584, 0.7616], ["O", 0.4528, 0.0297, 0.7829], ["Ti", 0.9707, 0.2622, 0.7446], ["Ti", 0.0694, 0.4728, 0.8032], ["Ti", 0.6592, 0.0221, 0.6467], ["O", 0.9478, 0.0976, 0.8725], ["O", 0.3103, 0.4118, 0.6772], ["O", 0.0431, 0.7999, 0.8577], ["Sr", 0.3356, 0.0067, 0.9245], ["O", 0.7563, 0.1457, 0.8541], ["O", 0.2113, 0.3308, 0.6246], ["O", 0.4896, 0.57, 0.8269], ["O", 0.629, 0.9024, 0.8907], ["O", 0.1789, 0.0962, 0.8537], ["O", 0.2196, 0.8476, 0.7272], ["O", 0.1166, 0.3268, 0.8293], ["O", 0.1032, 0.4116, 0.7649], ["Sr", 0.6955, 0.0582, 0.786], ["O", 0.3531, 0.6074, 0.8704], ["O", 0.7753, 0.2084, 0.9117], ["O", 0.9487, 0.8343, 0.7474], ["O", 0.3333, 0.6471, 0.6237], ["O", 0.0367, 0.2746, 0.7099], ["Sr", 0.3358, 0.0325, 0.8315], ["O", 0.4776, 0.1551, 0.7283], ["Ti", 0.0082, 0.8222, 0.9397], ["Sr", 0.1295, 0.6362, 0.8835], ["Sr", 0.7019, 0.7476, 0.8064], ["Ti", 0.49, 0.3332, 0.9386], ["O", 0.3493, 0.1762, 0.626], ["Sr", 0.537, 0.6899, 0.6624], ["Ti", 0.1416, 0.4693, 0.9474], ["O", 0.9516, 0.7089, 0.6949], ["O", 0.9506, 0.1081, 0.7586], ["O", 0.8122, 0.1694, 0.9636], ["O", 0.8674, 0.0296, 0.8178], ["O", 0.6814, 0.9505, 0.6793], ["O", 0.0218, 0.5891, 0.7866], ["Sr", 0.4558, 0.6756, 0.9189], ["Sr", 0.0255, 0.2425, 0.6567], ["O", 0.1598, 0.8501, 0.96], ["Ti", 0.6704, 0.2148, 0.8822], ["Ti", 0.6785, 0.1951, 0.9455], ["O", 0.5021, 0.0221, 0.6262], ["O", 0.8234, 0.8396, 0.8606], ["O", 0.6546, 0.3369, 0.763], ["O", 0.1419, 0.4459, 0.9103]]}, "definitions": "The barrier for holes is the channel's valence edge less the insulator's, and that for electrons is the insulator's conduction edge less the channel's. By our own rule, the glass's valence edge passes over one filled level for every 20 anions, which in oxides usually puts it 0.2 to 0.7 eV under the highest, and with nitrogen can put it further. Its conduction edge passes over up to as many empty levels that are spread over fewer than ten atoms.", "run_times": ["r²SCAN and HSE06 on the channel's crystal (4 atoms): 11 s on 16 vCPUs (Intel Xeon).", "melt, quench and vibrations of the glass with PET-MAD, 6 runs (105 atoms): 3,037 to 3,179 s each on 4 vCPUs (AMD EPYC).", "r²SCAN relaxation of the glass in the DFT code, 6 runs (105 atoms): 158 to 1,038 s each on 16 vCPUs (AMD EPYC, Intel Xeon).", "levels of the glass in the DFT code, once with HSE06 and twice with dielectric-dependent PBE0, 6 runs (105 atoms): 430 to 1,844 s each on 16 vCPUs (AMD EPYC, Intel Xeon).", "melt and quench of the insulator on the channel with PET-MAD, 10 runs (287 atoms): 1,172 to 1,411 s each on 16 vCPUs (AMD EPYC).", "r²SCAN relaxation of the stack in the DFT code, 10 runs (377 atoms): 558 to 1,565 s each on 16 vCPUs (Intel Xeon)."]}